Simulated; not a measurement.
{"formula": "Mg3Au4Ga2", "space_group": "C2/m", "property": "orbital make-up of the electronic states", "method": {"name": "r²SCAN, with Löwdin's projections of the states", "program": "our DFT code", "known_error": "In our tests on 61 crystals, our DFT code and VASP agreed within 0.05 eV on a centre and 1 point on a share nine times in ten, but another choice of orbitals often changes a share by 10 to 60% of itself, and typically moves a centre by 0.1 eV, or by 0.3 for an early metal's d and 0.7 for a metal's p."}, "notes": ["Our DFT code projects the states on free atoms' orbitals, made orthogonal by Löwdin's method, and our own script averages over energy, so counts and shares are approximate.", "A shell's centre is the mean energy of the middle 80% of its filled states, over all its element's atoms, and its marks are the means around their 10% and 90% points. Its count includes its share of the bonds, so a formally empty shell has one too.", "Energies are from the Fermi level, and states are counted down to −12 eV, or −17 for Ga 4s and Ga 4p. A shell may have gaps between its marks, so its centre is a mean and needn't be a level. Weight in a distant band can pull a mark far out, and the centre too.", "Densities of states are of both spins, and are converged to about 5%, except beside narrow peaks and in dips. Those at the Fermi level are averaged over about 0.1 eV, so beside a steep edge they take in its tail.", "These states are calculated without spin–orbit coupling, which would split Au 5d."], "caution": "Some of these results are doubtful; see the notes after them.", "structure": {"cell": {"a": 10.161, "b": 4.422, "c": 8.432, "beta": 121.61}, "sites": [["Mg", "2a", 0, 0, 0], ["Mg", "4i", 0.3449, 0, 0.3176], ["Au", "4i", 0.066, 0, 0.3904], ["Au", "4i", 0.2856, 0, 0.9306], ["Ga", "4i", 0.369, 0, 0.6982]], "relaxed_in": "r²SCAN", "starting_structure": "a calculated one from the Alexandria database"}, "values": {"filled_shells": {"Au 5d": {"electrons_per_atom": 9.7, "centre_eV": -5.15, "lower_mark_eV": -6.4, "upper_mark_eV": -3.7}, "Ga 4s": {"electrons_per_atom": 1.5, "centre_eV": -6.68, "lower_mark_eV": -9.5, "upper_mark_eV": -1.5}, "Ga 4p": {"electrons_per_atom": 2.9, "centre_eV": -3.65, "lower_mark_eV": -7.1, "upper_mark_eV": -0.6}}, "states_at_the_fermi_level_per_eV_per_atom": 0.27, "mean_states_per_eV_per_atom_in_ranges_from_the_fermi_level": {"−1.5 to 0 eV": 0.28, "−0.3 to 0 eV": 0.26, "0 to 0.3 eV": 0.25, "0 to 1.5 eV": 0.25}, "shares_at_the_fermi_level_percent": {"Ga 4p": 38, "Au 5d": 11, "Ga 4s": 7, "the rest": 45}, "states_at_the_fermi_level_per_eV_per_atom_of_its_element": {"Au 5d": 0.066, "Ga 4s": 0.081, "Ga 4p": 0.45}}, "ground_state": {"method": "r²SCAN", "program": "our DFT code", "energy_above_hull_meV_per_atom": 35, "magnetic_order": "none"}, "notes_on_the_results": {"notes": ["Within 1.5 eV of the Fermi level the density of states, per eV and atom and averaged over about 0.1 eV, is highest (0.32) at the lower end of that range. Within 1.5 eV of the Fermi level it is lowest (0.24) at +0.40 eV.", "The rest of the states lies in shells that aren't named, such as most elements' outer s, or in no orbital, as between the atoms. At the Fermi level it is so large that the named shells are a poor description. Most metals' empty p shells aren't projected on, so their neighbours' counts and shares take in part of that weight."]}, "run_times": {"this_property": ["Our DFT code, r²SCAN single point with density of states (9 atoms, 9×9×9 k-mesh, 17×17×17 k-mesh for the density of states): 60 s on 16 vCPUs (AMD EPYC)."]}}